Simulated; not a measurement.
{"formula": "Cs3MnF7", "space_group": "P4/mbm", "property": "effective masses", "method": {"name": "r²SCAN+U without spin–orbit coupling or phonons, as the bare bands' conductivity masses, averaged over each edge's carriers at 300 K", "program": "The DFT code and BoltzTraP2 26.3.1"}, "notes": ["A carrier's mass is the harmonic mean over directions.", "The distance to the next band is the least at one k-point, among the states within 0.1 eV of the edge.", "A density-of-states mass is that of one band with both spins which would hold as many carriers.", "The moments are held in their order, which a real crystal may have lost at 300 K. Another order, even of nearly the same energy, can halve or double a heavy mass.", "Values are capped at 50 mₑ. A heavier mass is only rough, and the interpolation's noise can make it far too light.", "These masses can depend strongly on the U, and with the same U two codes differed by a quarter in one of our tests. Real carriers in such a crystal may hop as small polarons, which are left out.", "The remaining notes are on the crystal's structure and ground state.", "In our tests on five chlorides and bromides, the gap in r²SCAN with a U was up to 1.5 eV too narrow. We have tested no fluoride, whose gap may be several eV too narrow.", "r²SCAN+U can choose the wrong magnetic order, or give one to a crystal that really has none."], "caution": "Some of these results are doubtful; see the notes after them.", "values": {"electron_mass_mₑ": "over 50", "electron_masses_by_direction_mₑ": {"in the ab plane": "over 50", "along c": "over 50"}, "electron_density_of_states_mass_mₑ": 18, "effective_density_of_conduction_states_at_300_K_per_cm3": 2e+21, "conduction_bottom_at": "Z", "distance_to_the_next_conduction_band_of_its_spin_eV": 0.0, "distance_to_the_conduction_bottom_of_the_other_spin_eV": 0.63, "hole_mass_mₑ": 3.1, "hole_masses_by_direction_mₑ": {"in the ab plane": 2.1, "along c": 42}, "hole_density_of_states_mass_mₑ": 16, "effective_density_of_valence_states_at_300_K_per_cm3": 1.6e+21, "valence_top_at": "Γ", "distance_to_the_next_valence_band_of_its_spin_eV": 0.0, "distance_to_the_valence_top_of_the_other_spin_eV": 0.0}, "structure": {"cell": {"a": 8.337, "c": 6.24}, "sites": [["Cs", "2a", 0, 0, 0], ["Cs", "4h", 0.1914, 0.6914, 0.5], ["Mn", "2d", 0, 0.5, 0], ["F", "2b", 0, 0, 0.5], ["F", "4g", 0.1537, 0.6537, 0], ["F", "8k", 0.3919, 0.8919, 0.2072]], "relaxed_in": "r²SCAN+U (U = 1.7 eV on Mn)", "starting_structure": "a measured one from the Crystallography Open Database"}, "ground_state": {"method": "r²SCAN+U", "program": "dft", "energy_above_hull_meV_per_atom": 0, "magnetic_order": "ferromagnetic", "kind_of_order_is_decided_in_this_method": false}, "notes_on_the_results": {"notes": ["Electrons, whose edge lies at Z: 60 mₑ in the ab plane and 95 along c, with a harmonic mean of 69. Their density-of-states mass, that of one band with both spins which would hold as many carriers as all their valleys do, is 18.5 mₑ. At the edge's own wavevector, the next band of its spin lies 0.02 eV higher. Among the states within 0.1 eV of the edge, that vertical distance falls to zero. The other spin's edge lies about 0.63 eV higher.", "Two bands of one spin meet at the valence top.", "The remaining notes are on the crystal's structure and ground state.", "The magnetic order is undecided, since the lowest states are too close to rank with confidence."], "on_the_method": {"known_error": "We have no test on magnets or on bands as narrow as its electrons' and holes', whose masses depend strongly on the functional and the U, and whose real carriers often hop as small polarons."}}, "run_times": {"this_property": ["r²SCAN+U single point with band energies, 7 runs (22 atoms, 128 k-points, spin-polarised): from 19 s (bands at 24 k-points) to 80 s (bands at 320 k-points) on 16 vCPUs (AMD EPYC), summing to 6.1 min.", "BoltzTraP2, band interpolation and Boltzmann transport (22 atoms, 16 bands, 665 irreducible k-points): 29 s on 4 vCPUs (AMD EPYC).", "Together these used 1.7 vCPU-hours."]}}